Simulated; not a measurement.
{"formula": "HfPd2Bi", "space_group": "P4/mmm", "property": "optical response and colour of a metal", "method": {"name": "r²SCAN", "program": "dft", "known_error": "In our tests on 21 metals, its reflectance near 633 nm missed the measured one by 4 percentage points in the median, but by 19 to 28 in copper, TiN and AuAl₂, and in an earlier test by 38 in VN."}, "notes": ["The spectrum is that of independent particles, without local fields or spin–orbit coupling. The free electrons' damping isn't calculated, but taken as 0.1 eV. The transitions between bands are smeared by 0.1 eV, and their lifetimes, which would smooth peaks and dips, are left out.", "A reflectance is a flat surface's at normal incidence, and the colour is that of its mirror reflection in daylight. They and ε are means over polarisations. The film is free-standing and has that mean ε, and the sunlight is AM1.5G. The sphere is far smaller than the wavelength, and a value for a range is a mean over photon energy. The dip is the lowest clear local minimum from 390 to 750 nm, and its place is only rough.", "The lowest plasmon is taken as the first energy at which ε₁ rises through zero with an ε₂ under 2, or under 5 if that zero is sharp. The strongest peak of energy loss can lie far higher. Over 8 eV ε₁ often grazes zero, so the plasmon can be many eV wide, and another zero could have counted. Its energy hasn't been tested against measurement."], "values": {"unscreened_plasma_energy_of_free_electrons_eV": 5.05, "least_unscreened_plasma_energy_over_polarisations_eV": 3.68, "polarisation_of_plasmon_and_onset": "across c", "lowest_plasmon_eV": 12.56, "interband_onset_eV": null, "reflectance_percent": {"450 nm": 48, "550 nm": 50, "633 nm": 57, "650 nm": 57}, "permittivity_at_633_nm": {"ε1": 1.2, "ε2": 23}, "dip_in_reflectance": {"wavelength_nm": 470, "reflectance_percent": 47}, "interband_ε2": {"0.5 eV": 23, "0.75 eV": 28, "1 eV": 18, "1.25 eV": 18, "1.5 eV": 24, "2 eV": 21, "3 eV": 17, "5 eV": 11}, "colour_CIELAB": {"L*": 77, "a*": 3, "b*": 4, "C*": 5}, "sunlight_absorbed_by_an_opaque_piece_percent": 44, "daylight_through_a_10_nm_film_percent": 24, "width_of_hyperbolic_range_eV": 0.0, "absorption_of_a_small_sphere_in_water_um2_per_um3": {"400 to 700 nm": 14, "700 to 1350 nm": 4.8}, "mean_interband_ε2_from_800_to_2500_nm": 22}, "structure": {"cell": {"a": 3.517, "c": 6.342}, "sites": [["Hf", "1a", 0, 0, 0], ["Pd", "2h", 0.5, 0.5, 0.2139], ["Bi", "1b", 0, 0, 0.5]], "relaxed_in": "r²SCAN", "starting_structure": "a calculated one from the Alexandria database"}, "ground_state": {"method": "r²SCAN", "program": "dft", "energy_above_hull_meV_per_atom": 76, "magnetic_order": "none"}, "notes_on_the_results": {"notes": ["The free electrons' plasma energy is 5.05 eV (5.6 across c and 3.7 along c). The plasmon is given for light polarised across c, where the crystal conducts best. That polarisation's ε₁ first rises through zero at 2.49 eV, but with an ε₂ of 14 that is too damped to count as a plasmon. The lowest zero that is sharp, or has little loss, is the plasmon at 12.56 eV.", "Up to 8 eV, the mean ε₂ of the transitions between bands has local peaks of 31 at 0.7 eV and 23 at 1.7 eV. For light polarised across c, the ε₂ of the transitions between bands is already over 1 at 0.3 eV, the lowest energy that is looked at, so no onset is given. A clear window, in which it stays under 1 just above the plasmon, is looked for only where the plasmon lies under 5 eV.", "At 633 nm, by axis, ε is −4.1 + 19i across c and 12 + 30i along c.", "The absorption of a small sphere of it in water has no strong, clear peak between 0.5 and 5 eV, but rises to 47 μm² per μm³ by 5 eV. The sphere's plasmon needs ε₁ near −3.5 and a small ε₂.", "From 0.71 eV to 2.48 eV, ε₁ is negative for one polarisation and positive for another, and that is the widest of several such stretches. But to count as hyperbolic it has to be larger in size than ε₂ in both, and no such range is 0.05 eV wide. Within that stretch it comes nearest at 0.96 eV, where ε is −25 + 30i across c and 17 + 7.7i along c."]}, "run_times": {"this_property": ["r²SCAN single point with independent-particle optics (4 atoms, 720 k-points, 180-point k-mesh for the optics, 79 bands, k·p interpolation between the k-points): 36 s on 4 vCPUs (AMD EPYC)."]}}